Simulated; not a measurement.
{"formula": "C14H8CuN6O2", "space_group": "P-1", "property": "band gap", "method": {"name": "HSE06, without phonons or spin–orbit coupling", "program": "dft", "known_error": "In our tests on nine magnetic oxides of copper, HSE06's gap was always wider than the measured one, by 1.4 eV on average."}, "notes": ["Excitations within a partly filled d shell can absorb light far below this gap.", "Coordinates of k are in the reciprocal axes of the conventional cell.", "The remaining notes are on the crystal's structure and ground state.", "r²SCAN+rVV10 can choose the wrong magnetic order, or give one to a crystal that really has none."], "caution": "The crystal's structure or ground state is in some doubt; see the notes after the results.", "structure": {"cell": {"a": 4.139, "b": 6.821, "c": 11.283, "alpha": 89.35, "beta": 91.1, "gamma": 101.81}, "sites": [["Cu", "1a", 0, 0, 0], ["C", "2i", 0.0158, 0.2229, 0.6554], ["C", "2i", 0.0606, 0.127, 0.7623], ["C", "2i", 0.1288, 0.6111, 0.3429], ["C", "2i", 0.1717, 0.648, 0.1328], ["C", "2i", 0.2189, 0.5431, 0.2353], ["C", "2i", 0.2302, 0.9612, 0.7726], ["C", "2i", 0.3583, 0.8771, 0.6746], ["O", "2i", 0.4765, 0.7807, 0.9019], ["N", "2i", 0.0385, 0.8109, 0.1337], ["N", "2i", 0.2828, 0.8992, 0.8821], ["N", "2i", 0.4599, 0.7998, 0.5967], ["H", "2i", 0.0953, 0.1678, 0.5735], ["H", "2i", 0.1748, 0.536, 0.4246], ["H", "2i", 0.2512, 0.6067, 0.0474], ["H", "2i", 0.331, 0.4137, 0.2296]], "relaxed_in": "r²SCAN+rVV10", "starting_structure": "a measured one from the Crystallography Open Database"}, "values": {"band_gap_eV": 2.58, "gap_type": "direct", "valence_top_at": "zone-boundary point k = (0, 0.5, 0.5)", "conduction_bottom_at": "zone-boundary point k = (0, 0.5, 0.5)", "least_direct_gap_eV": 2.58, "sizes_of_the_largest_moments_within_atomic_spheres_μB": {"Cu": 0.65}}, "ground_state": {"method": "r²SCAN+rVV10", "program": "dft", "energy_above_hull_meV_per_atom": 386, "band_gap_eV": 1.12, "magnetic_order": "ferromagnetic", "kind_of_order_is_decided_in_this_method": false}, "notes_on_the_results": {"notes": ["Both edges belong to the majority spin.", "The valence bands are as high at the zone-boundary point k = (0, 0.5, 0), to within 0.01 eV.", "The remaining notes are on the crystal's structure and ground state.", "The magnetic order is undecided, since the lowest states are too close to rank with confidence.", "The gap depends on the order: in r²SCAN+rVV10 and on the same k-points, another state, with opposed spins and no net moment, has a gap that is 0.07 eV wider."]}, "run_times": {"this_property": ["HSE06 single point with band energies (31 atoms, 30 k-points, bands at 8 k-points, spin-polarised): 51 s on 16 vCPUs (AMD EPYC)."]}}